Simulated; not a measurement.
{"formula": "Fe5GaP", "space_group": "P4/mmm", "property": "plasma frequency and Fermi velocity", "method": {"name": "r²SCAN", "program": "The DFT code and BoltzTraP2 26.3.1", "known_error": "In our tests on 28 metals, its plasma frequencies missed the measured ones by 13% in the median and were mostly too high, most of all in the magnets Fe and FeSn, at 1.7 and 2.6 times the measured."}, "notes": ["BoltzTraP2 interpolated the bands from 128 irreducible k-points. The sums over the Fermi surface are at 300 K, without spin–orbit coupling. The plasma frequency is Drude's, unscreened. All electrons are taken to have one mean free path λ, which isn't calculated. Correlations that make electrons heavier are left out.", "These are the figures of the magnetic order that is given, and can change much with that order.", "The remaining notes are on the crystal's structure and ground state.", "r²SCAN puts the magnetic metals Cr, Fe and Co too low in energy beside many of their compounds, so one that has been made can seem unstable, most of all where that element is among its competing phases.", "r²SCAN can give a metal moments that are too large, or that the real one lacks, and can choose the wrong order."], "values": {"plasma_frequency_eV": 2.75, "rms_fermi_velocity_1e5_m_per_s": 2.59, "resistivity_times_mean_free_path_1e-16_ohm_m2": 18.4, "lowest_plasma_frequency_eV": 2.04, "highest_plasma_frequency_eV": 3.04, "resistivity_times_mean_free_path_along_best_axis_1e-16_ohm_m2": 15.2, "resistivity_times_mean_free_path_along_worst_axis_1e-16_ohm_m2": 31.8}, "structure": {"cell": {"a": 3.64, "c": 6.548}, "sites": [["Fe", "1a", 0, 0, 0], ["Fe", "4i", 0, 0.5, 0.2817], ["Ga", "1c", 0.5, 0.5, 0], ["P", "1b", 0, 0, 0.5]], "relaxed_in": "r²SCAN", "starting_structure": "a calculated one from the Open Quantum Materials Database"}, "ground_state": {"method": "r²SCAN", "program": "dft", "energy_above_hull_meV_per_atom": 79, "magnetic_order": "antiferromagnetic"}, "notes_on_the_results": {"notes": ["The plasma frequency is 3.04 eV in the ab plane and 2.04 along c, with a root mean square of 2.75. On their own k-mesh, these sums have 0.54 states per eV and atom at the Fermi level.", "The resistivity times λ is 15.2 × 10⁻¹⁶ Ω m² in the ab plane and 31.8 along c, with a harmonic mean of 18.4."]}, "run_times": {"this_property": ["r²SCAN single point with band energies, 3 runs (14 atoms, 512 k-points, spin-polarised): from 10 s (bands at 60 k-points) to 30 s (bands at 128 k-points) on 16 vCPUs, summing to 69 s.", "BoltzTraP2, band interpolation and Boltzmann transport, 2 runs (14 atoms, 16 bands): 5 s (60 irreducible k-points) and 6 s (128 irreducible k-points) on 4 vCPUs (AMD EPYC).", "Together these used 19 vCPU-minutes."]}}